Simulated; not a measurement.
{"formula": "CuMg3O4", "space_group": "Pm-3m", "property": "dielectric response", "method": {"name": "PBEsol+U (U = 7 eV on Cu) perturbation theory, at 0 K", "program": "dft", "known_error": "In our tests of PBEsol on magnetic insulators, nearly all with a U, the electronic permittivity was typically 17% above the measured one (17 crystals, whose mean errors ran from 5 to 40%), and the static one typically 15% off, mostly too high, and at worst by about 43% (19, many measured at room temperature)."}, "notes": ["HSE06, or a U, can also open a gap in a crystal that is really a metal, and an insulator's response then doesn't apply to it.", "The remaining notes are on the crystal's structure and ground state.", "Without a U, r²SCAN can turn an insulating oxide or halide with moments into a metal.", "r²SCAN can give a metal moments that are too large, or that the real one lacks, and can choose the wrong order."], "caution": "Some of these results are doubtful; see the notes after them.", "structure": {"cell": {"a": 4.199}, "sites": [["Cu", "1a", 0, 0, 0], ["Mg", "3c", 0, 0.5, 0.5], ["O", "1b", 0.5, 0.5, 0.5], ["O", "3d", 0.5, 0, 0]], "relaxed_in": "r²SCAN", "starting_structure": "a calculated one from the Materials Project"}, "values": {"static_permittivity": null, "electronic_permittivity": null, "ionic_permittivity": null, "refractive_index": null, "principal_refractive_indices": null, "birefringence": null, "reflectance_below_the_gap": null, "electronic_polarisability_Å3_per_formula_unit": null, "static_permittivity_tensor": null, "electronic_permittivity_tensor": null, "born_charges_e": null, "infrared_active_frequencies_cm-1": null, "permittivity_that_each_adds": null, "other_optical_frequencies_cm-1": null, "highest_polar_longitudinal_frequency_cm-1": null}, "ground_state": {"method": "r²SCAN", "program": "dft", "energy_above_hull_meV_per_atom": 30, "magnetic_order": "antiferromagnetic"}, "notes_on_the_results": {"notes": ["No permittivity is given. In r²SCAN the gap is under 0.3 eV, so the crystal was relaxed again in PBEsol+U, with a U of 7 eV on Cu. These results are for that crystal, and the structure that is given is the one from which it began. The new cell is 0.8% larger. In PBEsol+U the crystal has no gap, so it screens a steady field completely.", "The crystal has no gap in r²SCAN, and a separate run found one of 0.66 eV in HSE06.", "The remaining notes are on the crystal's structure and ground state.", "In its magnetic order, a distortion strains the crystal by up to 0.3%, which is averaged out in the structure that is given."]}, "run_times": {"this_property": ["PBEsol+U single point, 2 runs: 5 s (16 atoms, 64 k-points, spin-polarised) and 5 s (8 atoms, 1,134 k-points) on 4 vCPUs (AMD EPYC 9R45).", "PBEsol+U single point (16 atoms, 576 k-points): 4 s on 16 vCPUs (AMD EPYC).", "PBEsol+U relaxation, 2 runs (16 atoms, 5 steps): 17 s (294 k-points) and 35 s (576 k-points) on 4 vCPUs (Intel Xeon 6975P-C).", "PBEsol+U single point with band energies (8 atoms, 1,134 k-points, bands at 270 k-points): 4 s on 16 vCPUs (AMD EPYC).", "Together these used 6.3 vCPU-minutes."]}}